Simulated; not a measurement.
{"formula": "ScZnIn", "space_group": "P6_3mc", "property": "relaxed structure and formation energy", "method": {"name": "r²SCAN", "program": "dft", "known_error": "On alloys and other crystals with few anions or none in our tests, it missed measured formation enthalpies by 0.05 eV per atom and volumes by 1.5% on average. Its competing phases and elements may have used one too. Put on one zero, their energies agreed within 0.13 meV per atom in nine of ten, but about one magnetic run in fifty ended in another state."}, "notes": ["A learned potential took the relaxation's first steps, and DFT finished it. No distortion of lower symmetry was looked for, except any that an order of spins or orbitals brings, so the crystal may be unstable against one.", "The hull is built from a list of measured and predicted phases of these elements, in the same method. Most of those were relaxed by a learned potential and then loosely by DFT, which in a few left the potential's cell as it was.", "In our tests the cohesive energies of 22 transition metals missed by 0.4 eV per atom on average, and a compound carries its elements' errors in proportion.", "The states at the Fermi level are averaged over about 0.1 eV.", "Our list of phases has no other structure of this formula, so none was compared."], "structure": {"cell": {"a": 4.492, "c": 6.896}, "sites": [["Sc", "2a", 0, 0, 0], ["Zn", "2b", "1/3", "2/3", 0.1873], ["In", "2b", "1/3", "2/3", 0.7759]], "relaxed_in": "r²SCAN", "before_relaxation": {"source": "a calculated one, made by putting other elements into a structure from the Materials Project or the Crystallography Open Database and relaxing it with the learned potential PET-OMat", "space_group": "P6_3mc", "cell": {"a": 4.543, "c": 6.888}, "sites": [["Sc", "2a", 0, 0, 0], ["Zn", "2b", "1/3", "2/3", 0.1919], ["In", "2b", "1/3", "2/3", 0.7752]]}}, "values": {"formation_energy_eV_per_atom": -0.479, "energy_above_hull_meV_per_atom": 0, "cohesive_energy_eV_per_atom": 3.11, "band_gap_eV": 0.0, "states_at_fermi_level_per_eV_per_atom": 0.18, "unenhanced_sommerfeld_coefficient_mJ_per_K2_per_mol_of_atoms": 0.43, "density_g_per_cm3": 6.21, "volume_Å3_per_atom": 20.08, "magnetic_order": "none", "dimensions_of_bonding": 3, "is_polar": true, "nearest_neighbours_Å": {"Zn–In": 2.66, "Sc–Zn": 2.9}, "neighbours": {"Sc": "6 Zn (3 at 2.90 and 3 at 3.37 Å), 6 In (3 at 3.02 and 3 at 3.22 Å) and 2 Sc at 3.45 Å", "Zn": "4 In (3 at 2.66 and 1 at 2.84 Å) and 6 Sc (3 at 2.90 and 3 at 3.37 Å)", "In": "4 Zn (3 at 2.66 and 1 at 2.84 Å) and 6 Sc (3 at 3.02 and 3 at 3.22 Å)"}, "lowest_mixture_of_other_formulas": [{"formula": "ScZn3", "space_group": "Pnma", "share_of_atoms": 0.444, "formation_energy_eV_per_atom": -0.359, "structure_is_by_analogy": true}, {"formula": "ScIn2", "space_group": "Cmmm", "share_of_atoms": 0.333, "formation_energy_eV_per_atom": -0.467, "structure_is_from": "the Materials Project"}, {"formula": "ScIn", "space_group": "P4/mmm", "share_of_atoms": 0.222, "formation_energy_eV_per_atom": -0.556, "structure_is_from": "the Materials Project"}], "energy_above_that_mixture_meV_per_atom": -40}, "notes_on_the_results": {"notes": ["The formation energy is relative to hcp Sc (ferromagnetic in r²SCAN, unlike the real metal; the moments lower it by about 40 meV per atom), hcp Zn and tetragonal In.", "The relaxed crystal is itself among the listed phases, one from OQMD.", "No lower state came from starting with parallel spins.", "Its electrons could fill whole bands, but these overlap the next by at least 0.86 eV."]}, "run_times": {"relaxation_and_ground_state": ["r²SCAN single point, 5 runs (6 atoms): from 5 s (320 k-points, light settings) to 18 s (847 k-points) on 4 vCPUs (AMD EPYC), summing to 64 s.", "r²SCAN relaxation (6 atoms, 486 k-points, 6 steps): 24 s on 4 vCPUs (AMD EPYC).", "r²SCAN single point with band energies (6 atoms, 486 k-points, bands at 174 k-points): 28 s on 4 vCPUs (AMD EPYC).", "Together these used 7.7 vCPU-minutes."]}}